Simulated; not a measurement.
{"formula": "Na3Eu(PO4)2", "space_group": "C2/m", "property": "refractive index and optical absorption", "method": {"name": "r²SCAN by independent particles, moved to HSE06's gap, without excitons, local fields, phonons or spin–orbit coupling", "program": "dft", "known_error": "We have no test on magnets, and in our tests on 54 other crystals with direct gaps over 1.2 eV, it missed the refractive index measured below the gap by 3% on average."}, "notes": ["Spin–orbit coupling, which is left out, splits a partly filled f shell, and may change the gap and this spectrum markedly.", "The onsets share the error of HSE06's gap. We have no test on trivalent europium, whose empty 4f level may set the gap, and in our tests on three chalcogenides of divalent europium, whose gaps start from 4f levels, HSE06 was 1 to 1.5 eV narrower than the measured gap.", "The remaining notes are on the crystal's structure and ground state.", "r²SCAN puts Eu's filled 4f levels too high, which narrows the gap of a compound of divalent Eu or closes it, and its volume can be 5% too small. It also binds trivalent Eu too weakly, by about 0.6 eV for each Eu atom beyond its usual error, in our test against measurement.", "Beside the open 4f shell of trivalent Ce, Eu or Yb, the gap in r²SCAN usually opens at the 4f levels, and was 4 to 8 times too narrow in our tests on five oxides.", "r²SCAN can choose the wrong magnetic order, or give one to a crystal that really has none."], "caution": "Some of these results are doubtful; see the notes after them.", "values": {"refractive_index_at_long_wavelengths": 1.65, "electronic_permittivity": 2.71, "refractive_index_at_589_nm": 1.69, "refractive_index_at_589_nm_by_polarisation": {"at 14° from c": 1.65, "at 10° from b": 1.65, "at 14° from a": 1.76}, "birefringence_at_long_wavelengths": 0.074, "birefringence_at_589_nm": 0.107, "abbe_number": 16, "onset_of_direct_absorption_at_1_per_μm_eV": 2.96, "onset_above_band_gap_eV": 0.1, "onset_of_direct_absorption_at_10_per_μm_eV": 3.48, "direct_absorption_at_589_nm_per_μm": 0, "efficiency_of_an_ideal_solar_cell_0.5_μm_thick_by_direct_absorption_percent": 4.8}, "structure": {"cell": {"a": 8.905, "b": 5.688, "c": 6.839, "beta": 93.41}, "sites": [["Na", "2a", 0, 0, 0], ["Na", "4i", 0.3217, 0, 0.1824], ["Eu", "2c", 0, 0, 0.5], ["P", "4i", 0.3442, 0, 0.7109], ["O", "4i", 0.2218, 0, 0.8583], ["O", "4i", 0.2685, 0, 0.5033], ["O", "8j", 0.053, 0.2807, 0.2583]], "relaxed_in": "r²SCAN", "starting_structure": "a calculated one, made by putting other elements into a structure from the Materials Project or the Crystallography Open Database and relaxing it with the learned potential PET-OMat"}, "ground_state": {"method": "r²SCAN", "program": "dft", "energy_above_hull_meV_per_atom": 11, "magnetic_order": "antiferromagnetic", "kind_of_order_is_decided_in_this_method": false}, "notes_on_the_results": {"notes": ["Every transition is moved up by 2.30 eV, which makes the least direct gap 2.92 eV, as in HSE06. The band gap in HSE06 is 2.87 eV, and without phonons nothing is absorbed between the two.", "The transition across r²SCAN's least direct gap is forbidden or nearly so: its Kane energy 2|p|²/m is under 0.01 eV. No transition at that point up to 3.0 eV higher has a mean Kane energy of 1 eV.", "Some polarisation reaches 1 per μm at 2.93 eV, and at 3.21 eV all of them do, a spread of 0.28 eV. The first polarisation lies at 28° from a and the last at 23° from c, 84° apart.", "Up to 10 eV, the mean ε₂, smoothed by 0.1 eV, has peaks of 1.6 at 3.6 eV and 0.36 at 4.9 eV.", "Sunlight (AM1.5G) offers 2.6 mA/cm² above the band gap of 2.87 eV, of which a film 500 nm thick on a mirror, with no reflection at its front, absorbs 2.0 by direct transitions. With only the radiative loss of a perfect absorber with that gap, a film's efficiency would be 4.8%. That is as uncertain as the absorption near the edge.", "The shift exceeds the gap that it corrects, so the strength of the absorption near the edge is uncertain. Where that absorption is strong, the index is uncertain too, even at long wavelengths. In a magnet one shift for all transitions is crude, and those within an ion's own shell, which colour many such crystals, are missing. Local fields, which are strong in a molecule or a molecular ion, would lower the index most along its bonds, and can halve the birefringence. r²SCAN misplaces the f levels of Eu, so the transitions from or to them are unreliable.", "The remaining notes are on the crystal's structure and ground state.", "The crystal lies 11 meV per atom above another structure of this formula, one built by analogy with a form of K₃EuP₂O₈, in space group P2_1.", "Its Eu has a moment of about 6 μB, which marks it as trivalent, or nearly so. The real trivalent ion has no moment in its ground state, since its orbital moment, which is left out here, cancels its spin. r²SCAN also puts its one empty majority-spin 4f level at or just above the Fermi level, which closes any real gap or makes it far too narrow.", "The magnetic order is undecided, since the lowest states are too close to rank with confidence.", "The gap depends on the order: in r²SCAN and on the same k-points, another state, with a net moment of 6.0 μB per formula unit, has a gap that is 0.19 eV narrower."]}, "run_times": {"this_property": ["HSE06 single point with band energies (28 atoms, 24 k-points, bands at 5 k-points, spin-polarised): 97 s on 16 vCPUs (Intel Xeon).", "r²SCAN single point with independent-particle optics (28 atoms, 144 k-points, 204 bands, k·p interpolation between the k-points, spin-polarised): 2.2 min on 16 vCPUs (Intel Xeon).", "r²SCAN single point with independent-particle optics (28 atoms, 144 k-points, 1 k-point for the optics, 60 empty bands, spin-polarised): 2.5 min on 16 vCPUs (Intel Xeon).", "Together these used 1.7 vCPU-hours."]}}